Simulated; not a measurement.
{"formula": "PbBiO(PO4)", "space_group": "P-1", "property": "dielectric response", "method": {"name": "r²SCAN perturbation theory, at 0 K", "program": "dft", "known_error": "In our tests of r²SCAN on salts of Pb or Bi, without spin–orbit coupling, the static permittivity was typically 17% from the measured one and up to 68% (12 crystals), and no electronic permittivity under 10 was compared with a measurement."}, "notes": ["The indices and the reflectance, at normal incidence, hold well below the gap and above the vibrations, and the polarisability is by Clausius and Mossotti's relation. A single permittivity is a mean over directions, and the single index and the reflectance follow from the mean electronic permittivity. The principal indices are listed lowest first, and the birefringence is their spread.", "Tensors have x along a and y in the plane of a and b, and a Born tensor is that of the atom at its site's listed position, with a row for each direction of the field. An element's sites are numbered in the structure's order.", "The listed frequencies are harmonic, at Γ and transverse, with each degenerate set given once. Stability away from Γ wasn't calculated.", "The remaining notes are on the crystal's structure and ground state.", "With spin–orbit coupling a gap in r²SCAN is usually too narrow, so it needn't be nearer the real one than the gap without."], "values": {"static_permittivity": 20.8, "electronic_permittivity": 4.06, "ionic_permittivity": 16.7, "refractive_index": 2.02, "principal_refractive_indices": [1.986, 2.011, 2.048], "birefringence": 0.062, "reflectance_below_the_gap": 0.113, "electronic_polarisability_Å3_per_formula_unit": 14.7, "static_permittivity_tensor": [[23.2, 4.2, -1.2], [4.2, 18.5, -2.1], [-1.2, -2.1, 20.6]], "electronic_permittivity_tensor": [[4.09, 0.11, 0.05], [0.11, 4.08, -0.02], [0.05, -0.02, 4.01]], "born_charges_e": [{"site": "Pb", "mean": 3.34, "tensor": [[3.79, -0.18, 0.13], [-0.21, 3.06, -0.25], [0.12, -0.25, 3.18]]}, {"site": "Bi", "mean": 4.06, "tensor": [[3.83, 0.79, -0.35], [0.95, 3.87, -0.12], [-0.16, 0.1, 4.46]]}, {"site": "P", "mean": 3.95, "tensor": [[3.44, 0.43, 0.58], [-0.04, 4.49, 0.7], [-0.2, -0.2, 3.92]]}, {"site": "O1", "mean": -2.08, "tensor": [[-2.37, 0.32, 0.41], [0.42, -2.34, -0.19], [0.55, 0.06, -1.53]]}, {"site": "O2", "mean": -2.27, "tensor": [[-1.89, -0.25, -0.67], [-0.27, -3.0, -0.92], [-0.55, -0.78, -1.91]]}, {"site": "O3", "mean": -2.41, "tensor": [[-2.81, -0.25, -0.42], [0, -2.5, -0.28], [-0.43, -0.45, -1.91]]}, {"site": "O4", "mean": -2.29, "tensor": [[-1.7, -0.33, -0.19], [-0.2, -1.46, 0.4], [-0.19, 0.73, -3.7]]}, {"site": "O5", "mean": -2.31, "tensor": [[-2.28, -0.53, 0.52], [-0.65, -2.12, 0.67], [0.87, 0.78, -2.52]]}], "infrared_active_frequencies_cm-1": [64, 71, 95, 114, 124, 139, 149, 186, 208, 259, 352, 398, 429, 503, 527, 543, 567, 935, 956, 991, 1018], "permittivity_that_each_adds": [2.12, 0.39, 3.48, 1.14, 2.15, 1.04, 2.87, 0.75, 0.55, 0.53, 0.55, 0.08, 0.07, 0.16, 0.04, 0.14, 0.08, 0.03, 0.22, 0.18, 0.13], "other_optical_frequencies_cm-1": [48, 64, 78, 83, 91, 101, 123, 145, 154, 168, 178, 224, 238, 386, 402, 437, 521, 542, 550, 584, 939, 958, 982, 1015], "highest_polar_longitudinal_frequency_cm-1": 1080}, "structure": {"cell": {"a": 5.894, "b": 6.939, "c": 6.992, "alpha": 106.97, "beta": 108.67, "gamma": 102.01}, "sites": [["Pb", "2i", 0.1634, 0.1181, 0.3257], ["Bi", "2i", 0.3863, 0.7293, 0.9464], ["P", "2i", 0.186, 0.6581, 0.3615], ["O", "2i", 0.0211, 0.2384, 0.6394], ["O", "2i", 0.0619, 0.42, 0.2024], ["O", "2i", 0.2604, 0.9941, 0.9619], ["O", "2i", 0.3414, 0.6695, 0.5912], ["O", "2i", 0.3737, 0.781, 0.2907]], "relaxed_in": "r²SCAN", "starting_structure": "a calculated one from the Materials Project"}, "ground_state": {"method": "r²SCAN", "program": "dft", "energy_above_hull_meV_per_atom": 0, "magnetic_order": "none"}, "notes_on_the_results": {"notes": ["Of the 16.7 that the ions add to the mean permittivity, 3.48 comes from the vibration at 95 cm⁻¹ (kinetic energy 54% Pb, 26% O and 12% Bi), 2.87 from that at 149 cm⁻¹ (56% O, 24% Bi and 18% P) and 2.15 from that at 124 cm⁻¹ (58% O, 20% Bi, 11% P and 11% Pb). The lowest vibration that adds 0.1 or more is at 64 cm⁻¹ (59% Pb, 27% Bi and 11% O), and adds 2.12. The polar vibrations' mean frequency, weighted by what each adds and taken over inverse squares, is 108 cm⁻¹.", "The lowest optical vibration's kinetic energy is 84% Pb and 11% Bi, and the highest one's 59% O and 41% P.", "The structure's symmetry forbids piezoelectricity.", "The remaining notes are on the crystal's structure and ground state.", "Without spin–orbit coupling, a wide gap in r²SCAN of an oxide of Bi is typically within about 10% of the measured edge of absorption."]}, "run_times": {"this_property": ["r²SCAN DFPT Γ-point phonons, permittivity and Born charges with their ground state (16 atoms, 48 k-points, further k-points of its own for the field's response): 1.7 min on 16 vCPUs (AMD EPYC)."]}}